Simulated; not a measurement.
{"formula": "CsLaP4O12", "space_group": "P2_1", "property": "relaxed structure and ground state", "method": {"name": "LAK", "program": "VASP 6.6.1", "in_general": "The crystal is relaxed with density functional theory in VASP, a plane-wave PAW code, using LAK, a meta-GGA functional, with spin. DFT starts from a learned potential's guess (PET-MAD or PET-OMat) where that lies near the starting structure, and from the starting structure too where the guess goes far. A few collinear magnetic orders are tried wherever a moment survives, and the relaxation keeps the starting symmetry unless such an order lowers it. All this is at 0 K, for perfectly ordered crystals, without zero-point energy, spin–orbit coupling, a Hubbard U or long-range dispersion forces. VASP gives the energies, forces and stresses, and our own optimiser moves the atoms and the cell, with the stress corrected for the finite cutoff."}, "values": {"volume_Å3_per_atom": 16.47, "density_g_per_cm3": 3.29, "formation_energy_eV_per_atom": -2.685, "band_gap_eV": 5.8, "least_direct_gap_eV": 5.81, "magnetic_order": "none"}, "structure": {"cell": {"a": 7.268, "b": 9.341, "c": 8.853, "beta": 99.36}, "sites": [["Cs", "2a", 0.1737, 0.0009, 0.175], ["La", "2a", 0.2966, 0.8369, 0.6962], ["P", "2a", 0.147, 0.4623, 0.5452], ["P", "2a", 0.1942, 0.4106, 0.2271], ["P", "2a", 0.4162, 0.6103, 0.0703], ["P", "2a", 0.4377, 0.2317, 0.6287], ["O", "2a", 0.0053, 0.8699, 0.8182], ["O", "2a", 0.0343, 0.8861, 0.4872], ["O", "2a", 0.1549, 0.5987, 0.6312], ["O", "2a", 0.2267, 0.4918, 0.3897], ["O", "2a", 0.2296, 0.5392, 0.1159], ["O", "2a", 0.2944, 0.3583, 0.6441], ["O", "2a", 0.3416, 0.2998, 0.2307], ["O", "2a", 0.3424, 0.0923, 0.5932], ["O", "2a", 0.3557, 0.6806, 0.9217], ["O", "2a", 0.4242, 0.784, 0.4648], ["O", "2a", 0.4277, 0.0055, 0.9121], ["O", "2a", 0.4581, 0.7348, 0.1957]], "relaxed_in": "LAK", "starting_structure": "a measured one from the Crystallography Open Database", "before_relaxation": {"space_group": "P2_1", "cell": {"a": 7.218, "b": 9.254, "c": 8.864, "beta": 99.38}, "sites": [["Cs", "2a", 0.174, 0, 0.1749], ["La", "2a", 0.2978, 0.8346, 0.6973], ["P", "2a", 0.1474, 0.459, 0.544], ["P", "2a", 0.1946, 0.411, 0.2282], ["P", "2a", 0.4168, 0.6121, 0.0731], ["P", "2a", 0.4393, 0.2267, 0.6251], ["O", "2a", 0.005, 0.8675, 0.8175], ["O", "2a", 0.0374, 0.8892, 0.489], ["O", "2a", 0.1624, 0.5924, 0.6349], ["O", "2a", 0.2231, 0.4913, 0.3886], ["O", "2a", 0.2305, 0.54, 0.117], ["O", "2a", 0.2875, 0.3465, 0.6333], ["O", "2a", 0.3433, 0.3007, 0.2329], ["O", "2a", 0.3521, 0.0841, 0.5941], ["O", "2a", 0.3567, 0.6851, 0.9257], ["O", "2a", 0.423, 0.7828, 0.4651], ["O", "2a", 0.4263, 0.0062, 0.9106], ["O", "2a", 0.4607, 0.7361, 0.1993]]}}, "measured": ["Measured at an unlisted temperature: a = 7.218 Å, b = 9.254 Å, c = 8.864 Å and β = 99.38° (Sun et al., Acta Crystallographica E, 2004; COD 2203259). The relaxed volume is 1.5% larger. In the measured cell, the relaxed fractional coordinates put every atom within 0.14 Å of its measured place."], "notes_on_the_results": {"notes": ["Relaxed CsLaP₄O₁₂: space group P2_1, 36 atoms in the primitive cell, 16.47 Å³ per atom, 3.29 g/cm³", "Neighbours: Cs has 10 O at 3.05 to 3.80 Å [2 more O at 4.02 to 4.09 Å]. La has 8 O at 2.43 to 2.63 Å. P1, P2, P3 and P4 have 4 O at 1.47 to 1.62 Å. O1 has 1 P at 1.49 Å, 1 La at 2.55 Å and 2 Cs at 3.42 and 3.69 Å. O2, O3, O7 and O11 have 1 P at 1.48 to 1.49 Å, 1 La at 2.47 to 2.63 Å and 1 Cs at 3.05 to 3.29 Å. O4 and O6 have 2 P at 1.60 to 1.61 Å (132 to 142° apart). O5 and O12 have 2 P at 1.60 to 1.62 Å (131 to 133° apart) and 1 Cs at 3.22 to 3.59 Å. O8 and O10 have 1 P at 1.48 Å, 1 La at 2.43 to 2.59 Å and 1 Cs at 3.53 to 3.80 Å. O9 has 1 P at 1.47 Å and 1 La at 2.45 Å. The shortest Cs–P distance is 3.68 Å.", "Formation energy: −2.685 eV per atom, from bcc Cs (space group Im-3m), double hcp La (space group P6_3/mmc, antiferromagnetic in LAK, unlike the real metal), black P (space group Cmce; measured enthalpies usually start from red P or else from white P, which lies higher) and O₂ molecules.", "Magnetism: no moments survive from a start with parallel spins.", "Band gap (LAK): 5.80 eV, indirect, from the zone-boundary point k = (0.5, 0, −0.5) to Γ. The least direct gap is 5.81 eV, at Γ. Here k is in the reciprocal axes of the conventional cell."]}, "run_times": {"this_calculation": ["The learned potential PET-MAD, first guess at the structure, which DFT may not use (36 atoms): 20 s on 4 vCPUs (AMD EPYC).", "VASP, LAK single point, 2 runs (36 atoms): 9.2 min (12 k-points, spin-polarised, light settings) and 11 min (40 k-points) on 16 vCPUs.", "The learned potential PET-OMat, finite-difference Hessian to precondition DFT's relaxation (36 atoms): 28 s on 4 vCPUs (Intel Xeon).", "VASP, LAK relaxation (36 atoms, 12 k-points, 5 steps): 21 min on 16 vCPUs (AMD EPYC).", "VASP, LAK single point with band energies (36 atoms, 16 k-points, bands at 89 k-points): 32 min on 16 vCPUs (Intel Xeon).", "Together these used 19 vCPU-hours."]}}